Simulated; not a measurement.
{"property": "core-level binding energies and their shifts (XPS)", "surface": "β-Si₃N₄(0001) with 6.0 NH₂ and 6.0 NH per nm²", "species": "What this step leaves on the surface.", "step": "First ligand exchange, on β-Si₃N₄(0001) with 6.0 NH₂ and 6.0 NH per nm²: Si(nPr)Cl₃ binds at N–H and loses Cl as HCl", "equation": "N–H* + Si(nPr)Cl₃ → N–Si(nPr)Cl₂* + HCl", "notation": "A star marks what is bound to the surface. nPr is propyl.", "molecules": ["Si(nPr)Cl₃, trichloro(propyl)silane", "HCl, hydrogen chloride"], "structure_from": "r²SCAN+rVV10 in our DFT code relaxed it, after a search with a learned potential. In that functional the step's energy is -0.22 eV, where a negative one is downhill. That doesn't show that the step occurs, and the product may have lower forms.", "series": ["Core levels after a step on several surfaces: Si(nPr)Cl₃ binds at X–H and loses Cl as HCl, changing the surface", "Core levels after a step on β-Si₃N₄(0001) with 6.0 NH₂ and 6.0 NH per nm²: Si(nPr)L₃ binds at N–H and loses L as HL, changing the ligand L", "Core levels after a step on β-Si₃N₄(0001) with 6.0 NH₂ and 6.0 NH per nm²: a precursor of Si binds at N–H and loses Cl as HCl, changing the rest of the precursor"], "slab": "The slab was cut from the bulk crystal, with five atomic planes. Its lowest layers are held at the bulk's places, and their cut bonds are capped with H. Its top was annealed with the learned potential PET-MAD-S 1.6, and r²SCAN+rVV10 then chose among several forms. Here its cell has 46 Si, 69 N, 51 H, 3 C and 2 Cl in all, on 1.50 nm², which makes 0.67 of the added species per nm². The crystal's own narrow channels run straight through the slab, to its held back.", "definition": "A binding energy is the energy that takes one electron out of that atom's core shell, with the other electrons relaxed and the nuclei held, as in the main line of an X-ray photoelectron spectrum (XPS). It counts from the clean face's vacuum level, with the substrate's own lines held where they are on the clean face, as spectra are aligned in practice. A measured spectrum counts from the sample's Fermi level, and so lies several eV lower, so it's the distances between the lines here, the substrate's included, that compare with one. A shift is this line less the other, so that a positive one is a higher binding energy. Its initial-state part is the change in the depth of the shell's Kohn–Sham level without a hole, and its final-state part is the rest, which is negative where the hole is better screened. Satellites, multiplets and vibrations are left out.", "method": "Plane-wave PAW DFT in VASP 6.6.1, in r²SCAN, HSE06 and PBEsol, all on that one structure, with a cutoff of 450 eV, real-space projectors, Gaussian smearing of 0.05 eV, the Γ point, and the Coulomb kernel cut off across the vacuum. The PAW files are Si_GW, N_GW, H, C and Cl_GW. Each energy is the difference of two self-consistent total energies, with and without the hole (ΔSCF). The hole is spherical and has no spin, and the rest of the core is frozen. The runs have no spin. The electron leaves the slab. Our own classical correction turns the thin slab, with a hole in every cell, into a thick solid with one hole. It treats the hole as a charge in a layered dielectric (after Komsa and Pasquarello, Phys. Rev. Lett. 110, 095505, 2013), whose permittivity is the slab's own answer to a field in r²SCAN. With a hole the bands' fillings are held, with few or no empty bands, so VASP's warnings of too few bands and of their order are expected. The energy is minimised until a step gains under 3 meV, or for at most 16 steps (twice, if those still gain over 30), in PBEsol from the ground state's orbitals, and then in each other functional from the last one's. That aims at the state which grows out of the ground state, though where the hole pulls an empty level down, electrons can drift into it. Charges are Bader's, from critic2, and count the hole's own. They're only a rough guide to a shift, since a hole makes its atom's basin swell, and the border between two atoms of one element moves easily. So a species' gain of Bader electrons overstates what the hole draws from the slab, most of all where its atom is bonded to the surface. A bond here is a distance within about 0.4 Å of the sum of two covalent radii. For H that is 0.3 Å, so a line's fragment may be named without an H that bridges to the surface.", "scale": "The calculation gives only differences, so each functional is made to match one measured line of each element, which no shift depends on: Si 2p3/2 at 107.1 eV in SiH4 gas (our estimate from the 107.3 eV that Ozaki et al., 2016 give for Si 2p, which we take for the doublet's centre); Cl 2p3/2 at 207.39 eV in HCl gas (as given by Beach, 1985); C 1s at 290.84 eV in CH4 gas (as given by Wang and Chong, 2025); N 1s at 405.52 eV in NH3 gas (as given by Jana and Herbert, 2023).", "known_errors": "Our lab check was on OH, water and small molecules on oxides, half of them on TiO₂. r²SCAN missed 14 measured shifts between two lines of one element in one sample by 0.30 eV on average, or 11% of their mean size (HSE06 by 0.31 eV and PBEsol by 0.29 eV), and by 1.1 at most, and had the right sign in 14 of the 14 of 0.2 eV or more. It missed 4 distances between lines of unlike elements by 0.34 eV on average, or 0.16% (HSE06 by 0.26 eV and PBEsol by 0.53 eV), and by 0.5 at most. That met our own marks. It had no case like this one, with such a species on this sort of substrate, so these values' errors may be larger. On the molecules by which we chose the PAW files, r²SCAN's shifts differed on average from those of all-electron PySCF, whose whole core relaxes, by 0.18 eV for Si (7%; 6 molecules; 0.11 eV in the final-state part alone), 0.09 eV for Cl (3%; 7 molecules; 0.03 eV in the final-state part alone), 0.05 eV for C (1%; 10 molecules; 0.03 eV in the final-state part alone) and 0.04 eV for N (1%; 8 molecules; 0.02 eV in the final-state part alone). In tests on a few insulators and semiconductors, a line moved by 0.03 eV on average and 0.16 at most with the holes twice as far apart, at the same coverage (21 holes, in PBEsol); by 0.03 eV on average and 0.10 at most with a thicker slab (9 holes, in PBEsol); by 0.01 eV on average and 0.08 at most with a finer k-mesh (15 holes, in PBEsol); by 0.03 eV on average and 0.13 at most with a cutoff of 600 eV and exact projectors (9 holes, in r²SCAN). Between our thin slabs of one compound, the distance of the substrate's own lines from each other varies by up to about 0.4 eV (0.7 in SrTiO₃). No shift of a surface species from a free molecule was checked against measurements, and such a one also has the error of the face's vacuum level. The lines are for this coverage, and include the field of the species in the other cells. In three PBEsol tests outside metals, a quarter of the coverage moved a line by 0.14 to 0.37 eV, or 14 to 27% of the species' change to the vacuum level. A line also depends on its structure: bonds 0.02 Å shorter moved one molecule's Hf 4f by 0.22 eV.", "doubts_on_the_structure": ["Each line's atom is described by its bonds in the structure that was used."], "substrate": {"about": "Its own lines are of a hole on one atom near the clean slab's middle, which is only 4 Å under its outermost atoms, moved by their initial-state shifts to the mean of that element's atoms there.", "binding_energy_eV": {"Si 2p3/2": {"r²SCAN": 104.67, "HSE06": 104.68, "PBEsol": 104.55}, "N 1s": {"r²SCAN": 400.42, "HSE06": 400.44, "PBEsol": 400.55}}, "standard_deviation_of_those_atoms'_levels_in_r²SCAN_eV": {"Si": 0.05, "N": 0.1}, "electronic_permittivity_in_the_slab's_middle_in_r²SCAN": 4.1, "change_of_the_vacuum_level_from_the_clean_face's_in_r²SCAN_eV": 0.52}, "lines": [{"line": "Si 2p3/2", "atom": "Si1", "which_is": "Si in C3H7Cl2Si, bonded to C and 2 Cl, and to N of the surface", "atoms_like_it_with_itself": 1, "bond_lengths_ang": {"C": [1.85], "Cl": [2.07, 2.08], "surface N": [1.68]}, "height_over_the_clean_face's_outermost_heavy_atom_ang": 1.7, "binding_energy_eV": {"r²SCAN": 106.33, "HSE06": 106.4, "PBEsol": 106.18}, "shifts": [{"from": "the substrate's own line", "eV": {"r²SCAN": 1.66, "HSE06": 1.72, "PBEsol": 1.63}, "initial-state_part_in_r²SCAN_eV": 1.4, "final-state_part_in_r²SCAN_eV": 0.26}, {"from": "free Si(nPr)Cl3's Si bonded to C and 3 Cl", "eV": {"r²SCAN": -2.57, "HSE06": -2.58, "PBEsol": -2.58}, "initial-state_part_in_r²SCAN_eV": -1.6, "final-state_part_in_r²SCAN_eV": -0.97}], "in_r²SCAN": {"bader_charge_without_and_with_the_hole_e": [2.9, 2.32], "species'_gain_of_bader_electrons_with_the_hole": 0.36, "correction_for_the_hole's_images_already_included_eV": 2.36}}, {"line": "Cl 2p3/2", "atom": "Cl2", "which_is": "Cl in C3H7Cl2Si, bonded to Si", "atoms_like_it_with_itself": 2, "bond_lengths_ang": {"Si": [2.08]}, "height_over_the_clean_face's_outermost_heavy_atom_ang": 2.5, "binding_energy_eV": {"r²SCAN": 203.98, "HSE06": 203.97, "PBEsol": 203.94}, "shifts": [{"from": "free Si(nPr)Cl3's Cl bonded to Si", "eV": {"r²SCAN": -2.17, "HSE06": -2.18, "PBEsol": -2.18}, "initial-state_part_in_r²SCAN_eV": -1.15, "final-state_part_in_r²SCAN_eV": -1.02}], "in_r²SCAN": {"bader_charge_without_and_with_the_hole_e": [-0.78, 0.0], "species'_gain_of_bader_electrons_with_the_hole": 0.15, "range_of_the_like_atoms'_initial-state_shifts_from_this_one_eV": [0.0, 0.24], "correction_for_the_hole's_images_already_included_eV": 2.42}}, {"line": "C 1s", "atom": "C3", "which_is": "C in C3H7Cl2Si, bonded to 2 H, C and Si", "atoms_like_it_with_itself": 1, "bond_lengths_ang": {"H": [1.1, 1.1], "C": [1.53], "Si": [1.85]}, "height_over_the_clean_face's_outermost_heavy_atom_ang": 2.5, "binding_energy_eV": {"r²SCAN": 288.69, "HSE06": 288.74, "PBEsol": 288.75}, "shifts": [{"from": "free Si(nPr)Cl3's C bonded to 2 H, C and Si", "eV": {"r²SCAN": -1.92, "HSE06": -1.93, "PBEsol": -1.95}, "initial-state_part_in_r²SCAN_eV": -1.04, "final-state_part_in_r²SCAN_eV": -0.88}], "in_r²SCAN": {"bader_charge_without_and_with_the_hole_e": [-0.72, -1.41], "species'_gain_of_bader_electrons_with_the_hole": 0.11, "correction_for_the_hole's_images_already_included_eV": 2.45}}, {"line": "C 1s", "atom": "C4", "which_is": "C in C3H7Cl2Si, bonded to 2 H and 2 C", "atoms_like_it_with_itself": 1, "bond_lengths_ang": {"H": [1.09, 1.1], "C": [1.52, 1.53]}, "height_over_the_clean_face's_outermost_heavy_atom_ang": 2.0, "binding_energy_eV": {"r²SCAN": 289.09, "HSE06": 289.12, "PBEsol": 289.1}, "shifts": [{"from": "free Si(nPr)Cl3's C bonded to 2 H and 2 C", "eV": {"r²SCAN": -1.92, "HSE06": -1.92, "PBEsol": -1.95}, "initial-state_part_in_r²SCAN_eV": -0.91, "final-state_part_in_r²SCAN_eV": -1.01}], "in_r²SCAN": {"bader_charge_without_and_with_the_hole_e": [0.03, -1.1], "species'_gain_of_bader_electrons_with_the_hole": 0.09, "correction_for_the_hole's_images_already_included_eV": 2.42}}, {"line": "C 1s", "atom": "C5", "which_is": "C in C3H7Cl2Si, bonded to 3 H and C", "atoms_like_it_with_itself": 1, "bond_lengths_ang": {"H": [1.09, 1.09, 1.09], "C": [1.52]}, "height_over_the_clean_face's_outermost_heavy_atom_ang": 2.8, "binding_energy_eV": {"r²SCAN": 289.2, "HSE06": 289.21, "PBEsol": 289.19}, "shifts": [{"from": "free Si(nPr)Cl3's C bonded to 3 H and C", "eV": {"r²SCAN": -1.58, "HSE06": -1.59, "PBEsol": -1.62}, "initial-state_part_in_r²SCAN_eV": -0.66, "final-state_part_in_r²SCAN_eV": -0.92}], "in_r²SCAN": {"bader_charge_without_and_with_the_hole_e": [0.03, -1.11], "species'_gain_of_bader_electrons_with_the_hole": 0.07, "correction_for_the_hole's_images_already_included_eV": 2.51}}, {"line": "N 1s", "atom": "N6", "which_is": "surface N bonded to H and Si, and to Si of the species", "atoms_like_it_with_itself": 1, "bond_lengths_ang": {"H": [1.04], "Si": [1.74], "species Si": [1.68]}, "hydrogen_bonds": ["donated to N, 1.82 Å from the H"], "height_over_the_clean_face's_outermost_heavy_atom_ang": 0.0, "binding_energy_eV": {"r²SCAN": 401.53, "HSE06": 401.55, "PBEsol": 401.6}, "shifts": [{"from": "the substrate's own line", "eV": {"r²SCAN": 1.11, "HSE06": 1.11, "PBEsol": 1.05}, "initial-state_part_in_r²SCAN_eV": 0.76, "final-state_part_in_r²SCAN_eV": 0.35}], "in_r²SCAN": {"bader_charge_without_and_with_the_hole_e": [-2.03, -1.59], "correction_for_the_hole's_images_already_included_eV": 2.18}}], "agreement_of_the_functionals": {"shifts_whose_sign_they_agree_on": 7, "shifts_whose_sign_they_disagree_on": 0, "their_mean_span": "0.04 eV, or 2% of the shifts' mean size"}, "clean_face's_top_atoms'_binding_energies_in_r²SCAN_eV": ["N bonded to 2 H and Si, 0.0 Å deep: 402.16", "Si bonded to 4 N, 1.4 Å deep: 104.83", "N bonded to H and 2 Si, 1.5 Å deep: 400.95", "N bonded to 3 Si, 1.2 Å deep: 400.59", "Si bonded to 4 N, 2.9 Å deep: 104.71", "N bonded to 3 Si, 2.9 Å deep: 400.64"], "structure": {"about": "In Å, with z along the outward normal. The atoms with lines are numbered, and the rest of the species and the slab's nearest atoms follow.", "cell_ang": [[13.158, 0.0, 0.0], [-6.579, 11.395, 0.0], [0.0, 0.0, 23.0]], "atoms": ["Si1 0.00 0.00 0.00", "Cl2 -1.90 -0.28 0.79", "C3 1.09 -1.26 0.81", "C4 2.55 -1.16 0.38", "C5 3.46 -2.14 1.12", "N6 0.07 -0.09 -1.68", "H 3.09 -3.17 1.02", "H 3.50 -1.91 2.19", "H 4.48 -2.11 0.73", "H 2.92 -0.14 0.54", "H 2.62 -1.35 -0.70", "H 0.99 -1.15 1.90", "H 0.69 -2.25 0.56", "Cl 0.53 1.89 0.68", "H 0.01 -1.08 -1.98", "Si -0.37 0.86 -3.07", "H 2.32 0.46 -2.44", "H 2.01 -4.37 -0.82", "H 4.20 -2.06 -2.47", "H 2.02 3.25 -0.82", "H 5.35 -0.29 -0.82", "H 4.21 0.71 -1.51", "H 3.42 -3.84 -1.53", "H -3.19 -0.02 -1.51", "H 1.13 -2.60 -2.53", "N 4.85 -0.06 -1.67", "N 0.32 -2.45 -3.14", "H -1.26 3.42 -0.81", "N 0.30 2.43 -2.91", "N 0.05 0.00 -4.52", "N -2.06 1.07 -3.15", "N 2.44 -4.04 -1.67", "H 6.77 -3.24 -0.81", "H -1.25 -4.09 -0.80", "H -4.61 -0.53 -0.83", "H -2.41 1.74 -2.47", "N 2.67 1.09 -3.15", "Si 0.78 -1.56 -4.54"]}, "run_times": ["the ground state of a slab in VASP, in PBEsol and then r²SCAN and then HSE06, with its answer to a field (171 atoms): 1,299 s on 16 vCPUs (Intel Xeon).", "a core hole of a slab in VASP, in PBEsol and then r²SCAN and then HSE06, 6 runs (171 atoms): 737 to 1,215 s each on 16 vCPUs (AMD EPYC, Intel Xeon)."]}